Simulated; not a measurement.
{"formula": "ZrPoO", "space_group": "P4/nmm", "property": "refractive index and optical absorption", "method": {"name": "r²SCAN+rVV10 by independent particles, moved to HSE06's gap, without excitons, local fields, phonons or spin–orbit coupling", "program": "dft", "known_error": "In our test on PbTe, whose gap spin–orbit coupling nearly closes, this method falsely made it a solar cell of 28% efficiency."}, "notes": ["Local fields would lower the index and the absorption most for light polarised perpendicular to its layers. In our tests on four layered semiconductors, that index less the one within the layers was 0.2 to 0.6 too high, so a large birefringence may be half the real one, and a small one many times too small or of the wrong sign. If p, d or f levels of Po form a band edge, spin–orbit coupling mixes them, which can brighten a weak or forbidden transition, though not one that parity forbids, and can shrink the spread between polarisations.", "The onsets share the error of HSE06's gap. We have no test against measurement on compounds of Po or At, and in our tests on 56 of Tl, Pb or Bi, HSE06 without spin–orbit coupling missed the measured gap by 0.5 eV on average, and was usually too wide.", "The remaining notes are on the crystal's structure and ground state.", "Nearly all the compounds of Po from which the hull is built are copies of like elements' compounds, so a missing competing phase is likelier than usual.", "Without spin–orbit coupling, the gap in r²SCAN+rVV10 of a compound of Pb, Bi or Po can be far wider than the real one, as it is in PbTe and Bi₂Te₃.", "With spin–orbit coupling a gap in r²SCAN+rVV10 is usually too narrow, so it needn't be nearer the real one than the gap without."], "caution": "Some of these results are doubtful; see the notes after them.", "structure": {"origin_choice": 2, "cell": {"a": 3.694, "c": 9.264}, "sites": [["Zr", "2c", 0.25, 0.25, 0.1263], ["Po", "2c", 0.25, 0.25, 0.6821], ["O", "2a", 0.75, 0.25, 0]], "relaxed_in": "r²SCAN+rVV10", "starting_structure": "a guess, made by putting other elements into another crystal's structure, with its cell estimated from like compounds, by learned potentials and a fit to DFT's volumes"}, "values": {"refractive_index_at_long_wavelengths": 3.48, "electronic_permittivity": 12.1, "refractive_index_at_589_nm": 3.89, "refractive_index_at_589_nm_by_polarisation": {"across c": 4.1, "along c": 3.54}, "birefringence_at_long_wavelengths": 0.731, "birefringence_at_589_nm": 0.555, "abbe_number": null, "onset_of_direct_absorption_at_1_per_μm_eV": 1.34, "onset_above_band_gap_eV": 0.48, "onset_of_direct_absorption_at_10_per_μm_eV": 1.63, "direct_absorption_at_589_nm_per_μm": 23, "efficiency_of_an_ideal_solar_cell_0.5_μm_thick_by_direct_absorption_percent": 17.8}, "ground_state": {"method": "r²SCAN+rVV10", "program": "dft", "energy_above_hull_meV_per_atom": 24, "magnetic_order": "none"}, "notes_on_the_results": {"notes": ["Spin–orbit coupling takes much of HSE06's gap, so this spectrum, which lacks it, may be far from the real one.", "Every transition is moved up by 0.37 eV, which makes the least direct gap 1.30 eV, as in HSE06. The band gap in HSE06 is 0.85 eV, and without phonons nothing is absorbed between the two.", "The transition across r²SCAN+rVV10's least direct gap, at Γ, is weak: its Kane energy 2|p|²/m is 0.43 eV, as a mean over polarisations (0.64 across c and 0.00 along c). That is summed over the 2 transitions within about 0.03 eV of the lowest. The first transition at that point whose mean Kane energy is 1 eV or more lies 0.11 eV higher.", "Some polarisation reaches 1 per μm at 1.32 eV, and at 1.66 eV all of them do, a spread of 0.33 eV. By axis, it is first reached at 1.32 eV across c and 1.66 eV along c.", "Up to 8 eV, the mean ε₂, smoothed by 0.1 eV, has peaks of 14 at 2.9 eV and 13 at 4.7 eV.", "Light of 589 nm lies above the direct gap, so the index there is the real part of a complex one, which we haven't tested and which can change fast with the wavelength. The mean index rises by 0.0514 from 656 to 486 nm, for an Abbe number of 56.2, which doesn't count, since the crystal absorbs at or near those wavelengths.", "Sunlight (AM1.5G) offers 52.3 mA/cm² above the band gap of 0.85 eV, of which a film 500 nm thick on a mirror, with no reflection at its front, absorbs 34.8 by direct transitions. With only the radiative loss of a perfect absorber with that gap, a film's efficiency would be 17.8%. With so indirect a gap a real film also absorbs with a phonon's help, as silicon does, and could be far more efficient.", "Spin–orbit coupling, which is left out, narrows the least direct gap by 0.69 eV, and may move the onsets by as much. A solar cell's efficiency could be far from this one.", "Spin–orbit coupling may invert these bands, which would make this spectrum's edge false.", "The remaining notes are on the crystal's structure and ground state.", "Spin–orbit coupling takes the ground state's density of states at the Fermi level from 0.00 to 0.16 per eV per atom."]}, "run_times": {"this_property": ["HSE06 single point with band energies (6 atoms, 150 k-points, bands at 4 k-points): 26 s on 16 vCPUs (Intel Xeon).", "r²SCAN+rVV10 single point with independent-particle optics, 2 runs (6 atoms, 256 k-points): 23 s (1 k-point for the optics, 20 empty bands) and 4.3 min (35 empty bands, k·p interpolation between the k-points) on 4 vCPUs (Intel Xeon).", "Together these used 26 vCPU-minutes."]}}